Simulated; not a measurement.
{"formula": "Ba2Zr2O5", "space_group": "P4/mmm", "property": "electric field gradients and quadrupole couplings", "method": {"name": "r²SCAN", "program": "dft", "known_error": "In our tests on 74 crystals, 83 quadrupole couplings of various elements lay typically 10% from the measured ones, and within 25% four times in five, though small ones can be far off."}, "notes": ["The gradients are for atoms at rest. Vzz is the tensor's principal value of largest size. A coupling is the size of eQVzz/h, for the isotope's tabulated quadrupole moment Q (Stone, IAEA, INDC(NDS)-0833, 2021). A site's number counts its element's sites in the structure's order."], "caution": "Some of these results are doubtful; see the notes after them.", "structure": {"cell": {"a": 4.203, "c": 8.315}, "sites": [["Ba", "1a", 0, 0, 0], ["Ba", "1b", 0, 0, 0.5], ["Zr", "2h", 0.5, 0.5, 0.2527], ["O", "1c", 0.5, 0.5, 0], ["O", "4i", 0, 0.5, 0.2549]], "relaxed_in": "r²SCAN", "starting_structure": "a calculated one from the Alexandria database"}, "values": {"sites": {"Ba1": {"Vzz_1e21_V_per_m2": -0.46, "asymmetry": 0.0, "isotope": "137Ba", "quadrupole_coupling_size_MHz": 2.64, "highest_NQR_line_MHz": 1.32}, "Ba2": {"Vzz_1e21_V_per_m2": -4.37, "asymmetry": 0.0, "isotope": "137Ba", "quadrupole_coupling_size_MHz": 25.0, "highest_NQR_line_MHz": 12.5}, "Zr": {"Vzz_1e21_V_per_m2": 9.42, "asymmetry": 0.0, "isotope": "91Zr", "quadrupole_coupling_size_MHz": 40.1, "highest_NQR_line_MHz": 12.0}, "O1": {"Vzz_1e21_V_per_m2": 0.7, "asymmetry": 0.0, "Vzz_axis": "along c (towards a neighbouring Zr)", "isotope": "17O", "quadrupole_coupling_size_MHz": 0.434, "highest_NQR_line_MHz": 0.13}, "O2": {"Vzz_1e21_V_per_m2": 1.9, "asymmetry": 0.64, "Vzz_axis": "along c", "isotope": "17O", "quadrupole_coupling_size_MHz": 1.18, "highest_NQR_line_MHz": 0.33}}}, "ground_state": {"method": "r²SCAN", "program": "dft", "energy_above_hull_meV_per_atom": 95, "magnetic_order": "none"}, "notes_on_the_results": {"notes": ["By Löwdin's projections, O1's p orbital along the axis of Vzz holds 1.62 electrons, and the two across it 1.68 each on average; O2's p orbital along the axis of Vzz holds 1.64 electrons, and the two across it 1.67 each on average. These counts move charge from anions to cations, so they compare only between sites with like neighbours, and to about 0.03 electron. In our tests an imbalance of under 0.2 electron followed the gradient poorly.", "At Ba1, Ba2 and Zr, a coarser mesh of k-points may change the gradient by up to a quarter, or by 0.04 × 10²¹ V/m² where it is small.", "The remaining notes are on the crystal's structure and ground state.", "The ground state's bands, in r²SCAN, touch or overlap only slightly, and that functional can close a real gap."]}, "run_times": {"this_property": ["r²SCAN single point with electric field gradients (9 atoms, 2,700 k-points): 13 s on 16 vCPUs (AMD EPYC).", "r²SCAN single point with electric field gradients (9 atoms, 1,210 k-points): 18 s on 4 vCPUs (AMD EPYC).", "r²SCAN single point (9 atoms, 576 k-points): 18 s on 4 vCPUs (AMD EPYC).", "Together these used 5.9 vCPU-minutes."]}}